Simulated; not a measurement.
{"formula": "WMo", "space_group": "C2/m", "property": "optical response and colour of a metal", "method": {"name": "r²SCAN", "program": "dft", "known_error": "In our tests on 21 metals, its reflectance near 633 nm missed the measured one by 4 percentage points in the median, but by 19 to 28 in copper, TiN and AuAl₂, and in an earlier test by 38 in VN."}, "notes": ["The spectrum is that of independent particles, without local fields or spin–orbit coupling. The free electrons' damping isn't calculated, but taken as 0.1 eV. The transitions between bands are smeared by 0.1 eV, and their lifetimes, which would smooth peaks and dips, are left out.", "A reflectance is a flat surface's at normal incidence, and the colour is that of its mirror reflection in daylight. They and ε are means over polarisations. The film is free-standing and has that mean ε, and the sunlight is AM1.5G. The sphere is far smaller than the wavelength, and a value for a range is a mean over photon energy.", "The lowest plasmon is taken as the first energy at which ε₁ rises through zero with an ε₂ under 2, or under 5 if that zero is sharp. The strongest peak of energy loss can lie far higher. Over 8 eV ε₁ often grazes zero, so the plasmon can be many eV wide, and another zero could have counted. Its energy hasn't been tested against measurement."], "values": {"unscreened_plasma_energy_of_free_electrons_eV": 7.6, "polarisation_of_plasmon_and_onset": "none, as they are those of the mean ε", "lowest_plasmon_eV": 10.79, "interband_onset_eV": null, "reflectance_percent": {"450 nm": 56, "550 nm": 57, "633 nm": 58, "650 nm": 58}, "permittivity_at_633_nm": {"ε1": 4.1, "ε2": 30}, "interband_ε2": {"0.5 eV": 21, "0.75 eV": 25, "1 eV": 21, "1.25 eV": 18, "1.5 eV": 20, "2 eV": 29, "3 eV": 24, "5 eV": 26}, "colour_CIELAB": {"L*": 80, "a*": 1, "b*": 1, "C*": 1}, "sunlight_absorbed_by_an_opaque_piece_percent": 36, "daylight_through_a_10_nm_film_percent": 15, "width_of_hyperbolic_range_eV": 0.0, "absorption_of_a_small_sphere_in_water_um2_per_um3": {"400 to 700 nm": 9.4, "700 to 1350 nm": 5.1}, "mean_interband_ε2_from_800_to_2500_nm": 21}, "structure": {"cell": {"a": 9.993, "b": 3.159, "c": 6.322, "beta": 108.42}, "sites": [["W", "2a", 0, 0, 0], ["W", "4i", 0.3327, 0, 0.1671], ["Mo", "2c", 0, 0, 0.5], ["Mo", "4i", 0.3339, 0, 0.6665]], "relaxed_in": "r²SCAN", "starting_structure": "a calculated one from the Alexandria database"}, "ground_state": {"method": "r²SCAN", "program": "dft", "energy_above_hull_meV_per_atom": 12, "magnetic_order": "none"}, "notes_on_the_results": {"notes": ["The mean ε₁ first rises through zero at 1.48 eV, but with an ε₂ of 21 that is too damped to count as a plasmon. The lowest zero that is sharp, or has little loss, is the plasmon at 10.79 eV.", "Up to 8 eV, the mean ε₂ of the transitions between bands has local peaks of 29 at 2.0 eV and 26 at 5.0 eV. It is already over 1 at 0.3 eV, the lowest energy that is looked at, so no onset is given. A clear window, in which it stays under 1 just above the plasmon, is looked for only where the plasmon lies under 5 eV.", "Between 0.5 and 5 eV, a small sphere of it in water absorbs with its most prominent peak at 1.44 eV, where its cross-section for each volume is 7.3 μm² per μm³ and ε is −2.0 + 21i. By 5 eV that cross-section has risen further, to 21. The sphere's plasmon needs ε₁ near −3.5 and a small ε₂.", "From 2.99 eV to 3.47 eV, ε₁ is negative for one polarisation and positive for another, and that is the widest of several such stretches. But to count as hyperbolic it has to be larger in size than ε₂ in both, and no such range is 0.05 eV wide. Within that stretch it comes nearest at 3.29 eV, where ε is −0.60 + 22i at 26° from c and 0.58 + 21i at 44° from a.", "The remaining notes are on the crystal's structure and ground state.", "The crystal lies 12 meV per atom above another structure of this formula, one from OQMD in space group Pm-3m."]}, "run_times": {"this_property": ["r²SCAN single point with independent-particle optics (6 atoms, 768 k-points, 60 empty bands): 60 min on 4 vCPUs (AMD EPYC)."]}}